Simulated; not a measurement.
{"formula": "InGa3As4", "space_group": "P-43m", "property": "barrier to an ion's migration", "of": {"ion": "In", "charge": 3, "mechanism": "interstitial", "path": "the easiest"}, "method": {"name": "r²SCAN+rVV10 in a supercell, on paths from nudged elastic bands in the learned potential PET-MAD", "program": "The DFT code, with UPET 0.3.1 and ASE 3.30 for the paths", "known_error": "For insulators' own interstitials we have compared only four barriers with measurements, and plain r²SCAN was 0.2 to 0.4 eV too low for F in three fluorites, and 0.06 for Ag in AgBr."}, "caution": "Some of these results are doubtful; see the notes after them.", "values": {"barrier_eV": null}, "structure": {"cell": {"a": 5.757}, "sites": [["In", "1a", 0, 0, 0], ["Ga", "3c", 0, 0.5, 0.5], ["As", "4e", 0.2596, 0.2596, 0.2596]], "relaxed_in": "r²SCAN+rVV10", "starting_structure": "an ordered model of a disordered alloy, made by putting other elements into a structure from the Materials Project or the Crystallography Open Database and relaxing it with the learned potential PET-OMat"}, "ground_state": {"method": "r²SCAN+rVV10", "program": "dft", "energy_above_hull_meV_per_atom": 20, "magnetic_order": "none"}, "notes_on_the_results": {"notes": ["No barrier is given, since with the charge of In as a simple ion, the supercell of one of the interstitial's forms has an empty level that is no higher than the top of the crystal's valence band, so the interstitial wouldn't keep that charge in r²SCAN+rVV10.", "The search ran in the learned potential PET-MAD, in a supercell of 64 atoms that repeats every 11.5 Å, with the crystal's lattice held. The interstitial is made by adding In³⁺, against a uniform background charge. A real interstitial may take a lower charge than that.", "As the potential relaxes it in this supercell, without DFT, the interstitial can rest in several forms. Form A is at (0.25, 0.25, 0.75), with 3 Ga at 2.70 Å, 1 In at 2.79 Å and 6 As at 2.91 to 2.98 Å. Form B, which is 0.01 eV higher, is at (0.00, 0.00, 0.50), with 4 As at 2.65 Å, 4 Ga at 3.01 Å and 2 In at 3.04 Å. Form C, which is 0.22 eV higher, is at (0.50, 0.50, 0.50), with 4 As at 2.57 Å and 6 Ga at 3.03 Å. In r²SCAN+rVV10, form B is the lowest, and form C is 0.11 eV higher and form A is 0.25 eV higher.", "Energies are counted from the interstitial's lowest form, and the potential's values, in the same supercell, are in brackets. Those, and the lengths of the hops, come from structures that the potential relaxed and DFT didn't. The interstitial's hop calculated in r²SCAN+rVV10 is one from form B to form A, of 2.48 Å along ⟨111⟩, with its saddle at 0.67 eV (0.90).", "The potential's own energies, on structures that it relaxed and DFT didn't, give 0.90 eV in this supercell. Taken as they stand, DFT's give a path in all three directions at 0.67 eV. That figure fails a check, so it may be far off, and doesn't count as a value.", "In the supercell the potential has 0.90 eV for the saddle that limits its own easiest path, and on the same structures, with no atom moved, a second potential, PET-OMat, has 0.80 eV.", "The remaining notes are on the crystal's structure and ground state.", "At its size, the gap in r²SCAN+rVV10 is typically 20 to 40% too narrow, by our tests, and can be under half the real one."]}, "run_times": {"this_property": ["The learned potential PET-MAD, relaxations and nudged elastic bands for an interstitial's hops (65 atoms, at least 3 paths, minima and saddles relaxed again with 257 atoms): 79 s on 16 vCPUs (Intel Xeon).", "The learned potential PET-MAD, finite-difference Hessian to precondition DFT's steps, 4 runs (65 atoms): 53 to 60 s each on 4 vCPUs (AMD EPYC), summing to 3.8 min.", "r²SCAN+rVV10 single point, 6 runs (65 atoms, 4 k-points, charged cell): 38 to 56 s each on 4 vCPUs (AMD EPYC), summing to 4.3 min.", "r²SCAN+rVV10 single point, 4 runs (65 atoms, 4 k-points, charged cell): 17 to 23 s each on 16 vCPUs (AMD EPYC), summing to 77 s.", "Together these used 74 vCPU-minutes."]}}